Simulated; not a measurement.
{"formula": "In2TeSe4", "space_group": "I4/m", "property": "point defect", "of": {"defect": "Se vacancy"}, "method": {"name": "DD-RSH-CAM supercell at one k-point, with the atoms held where r²SCAN+rVV10 left them after a search in PBEsol, and corrected for its size", "program": "VASP 6.6.1, with our DFT code for the band gap and the permittivities, and pydefect 0.10.1 for the correction", "known_error": "Seven anion vacancies' levels were 0.2 eV from measured ones on average."}, "notes": ["Charges from +2 to −2 were calculated, in a supercell of 56 atoms whose images lie 12.8 Å apart. There, at one mean-value k-point, away from Γ, VASP relaxed 13 defect structures with PBEsol, and then, with r²SCAN+rVV10, the best at each charge that the defect held. A relaxation stops, often at its first step in the second functional, once it is predicted to gain under 4 meV more in the first or 8 meV in the second, and that gain is counted. One that runs out of steps may have up to 50 meV left. The size correction (after Kumagai and Oba) uses a static permittivity of 10 to 23 by axis.", "Only the nearest neighbours are listed, so longer bonds may be left out.", "The remaining notes are on the crystal's structure and ground state.", "The gap in r²SCAN+rVV10 is typically 20 to 30% too narrow, by our tests."], "structure": {"cell": {"a": 7.566, "c": 6.965}, "sites": [["In", "4d", 0, 0.5, 0.25], ["Te", "2a", 0, 0, 0], ["Se", "8h", 0.1891, 0.3236, 0]], "relaxed_in": "r²SCAN+rVV10", "starting_structure": "a calculated one from the Alexandria database"}, "values": {"host_band_gap_eV": 2.19, "stable_charges": [2, 0, -2], "transition_levels": [{"charges": "+2/0", "above_valence_band_eV": 0.71, "below_conduction_band_eV": 1.48}, {"charges": "0/-2", "above_valence_band_eV": 1.85, "below_conduction_band_eV": 0.34}]}, "ground_state": {"method": "r²SCAN+rVV10", "program": "our DFT code", "energy_above_hull_meV_per_atom": 0, "magnetic_order": "none"}, "notes_on_the_results": {"notes": ["VASP then ran DD-RSH-CAM on five of the defect's structures and on the perfect cell, with the atoms held. Those are the states that were stable in r²SCAN or might become so, and the hybrid hasn't tested any other charge. The valence-band top is the perfect cell's highest level, moved by r²SCAN's step from its k-point to the true top, and the gap of 2.2 eV is DD-RSH-CAM's by our DFT code. These values leave out spin–orbit coupling, which hardly changes the ground state's gap. DD-RSH-CAM's share of exact exchange falls from 100% at short range to 11% at long range, which is the inverse of the crystal's electronic permittivity, and is half way between at 0.4 Å.", "As the Fermi level rises through the gap, the defect's charge goes from +2 to 0, then −2. (+2/0) lies 0.71 eV above the valence-band top and 1.48 eV below the conduction-band bottom. It takes more than one electron at once (negative U), and there the charge +1 lies 0.72 eV higher. (0/−2) lies 1.85 eV above the valence-band top and 0.34 eV below the conduction-band bottom. It takes more than one electron at once (negative U), and there the charge −1 lies 0.11 eV higher.", "Counting from the valence-band top, the study from r²SCAN+rVV10's energies, in HSE06's gap of 2.1 eV, has (+2/0) at 0.52 eV; (0/−2) at 1.71 eV. That puts (+2/0) 1.53 eV and (0/−2) 0.34 eV below HSE06's conduction-band bottom.", "At a charge of +2, one In atom nearby moves 1.0 Å away from the site, and then has 4 Se at 2.53 to 2.86 Å, while one other In atom moves 1.0 Å away from the site. At a charge of 0, one Te atom nearby moves 1.1 Å towards the site, and then has 2 Se at 2.79 to 3.02 Å and 2 In at 2.96 Å. At a charge of −2, its 2 nearest In (at first 2.62 Å away) move by 0.1 to 0.7 Å inwards, and its nearest Te (at first 2.84 Å away) moves about 0.4 Å inwards."]}, "run_times": {"this_property": ["Our DFT code, r²SCAN DFPT permittivity and Born charges with their ground state (7 atoms, 72 k-points, 6×6×6 k-mesh for the density and further k-points of its own for the field's response): 28 s on 16 vCPUs (AMD EPYC).", "Our DFT code, RPA@r²SCAN dielectric matrix at one q-point with its ground state (7 atoms, 3 k-points, 832 empty bands, 150 eV screening cutoff): 13 s on 16 vCPUs (AMD EPYC).", "Our DFT code, DD-RSH-CAM single point (7 atoms, 45 k-points): 29 s on 16 vCPUs (AMD EPYC).", "Our DFT code, DD-RSH-CAM's screened stand-in single point with band energies (7 atoms, 45 k-points, bands at 8 k-points): 93 s on 16 vCPUs (Intel Xeon).", "Our DFT code, r²SCAN single point, 2 runs (7 atoms): 5 s (45 k-points) and 33 s (192 k-points) on 4 vCPUs (Intel Xeon Platinum 8488C).", "Our DFT code, r²SCAN single point with band energies, 5 runs (7 atoms): from 5 s (45 k-points, bands at 43 k-points) to 15 s (45 k-points, bands at 57 k-points) on 4 vCPUs, summing to 53 s.", "Our DFT code, HSE06 single point with band energies (7 atoms, 45 k-points, bands at 7 k-points): 72 s on 16 vCPUs (Intel Xeon).", "Our DFT code, r²SCAN DFPT Γ-point phonons, permittivity and Born charges with their ground state (7 atoms, 72 k-points, 6×6×6 k-mesh for the density and further k-points of its own for the field's response): 3.3 min on 4 vCPUs (Intel Xeon Platinum 8375C).", "pydefect, finite-size charge corrections, 18 runs: 2 to 3 s each on 4 vCPUs, summing to 43 s.", "Its runs, timed or not, include those on the perfect crystal, and the semilocal search for the defect's structures."]}}